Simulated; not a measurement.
{"series": "The Si–Sr system: Hall coefficients", "what_changes": "the structure, and the share of Sr where the formulas differ", "about": "These values are gathered from the members' own records, and the series may have further members that aren't given here. A pair of members is compared in the methods that have both. The methods disagree on it if two put it in opposite orders, each by more than any stated margin, and it's otherwise too close to tell if one is within that margin. Signs are counted likewise. A percentage is null where the mean size is within the margin. Agreement between methods doesn't show that they're right.", "quantities": [{"quantity": "the mean weak-field Hall coefficient at 295 K, for equal mean free paths, in 1e-10 m³/C", "methods_and_checks": ["Plane-wave PAW DFT, on perfect crystals at zero pressure, some of which may really be disordered, or stable only at another pressure or temperature. The main method is r²SCAN. Every method takes the main one's 0 K lattice. The transport is semiclassical, and the scattering isn't calculated: all states are assumed to have equal paths. The mean is a third of the Hall tensor's trace, and is negative for electrons. Our Hall coefficients missed their lab check, which was fixed beforehand for equal paths. In 15 nonmagnetic compounds at room temperature, two of them silicides and none an aluminide, the main method's differed from the measured ones by a median 59%, with one sign wrong, and 5 of 14 elements' signs were wrong too. For equal times the compounds' differed by 57%, with no sign wrong. With the phonons' own scattering they differed by 39%, with no sign wrong, in the 14 that gave a value. Most of the measurements are of films or were read off figures, and three doubtful ones were left out. Other studies of three of our worst misses, which we looked for only afterwards, differ from those used by up to tenfold and lie nearer to ours, so these figures may overstate our errors up to twofold."], "members": [{"member": "SrSi2 (I4_1/amd)", "note": "For a field along at least one axis, the Hall coefficient's sign depends on the scattering. In r²SCAN its bands' parts of the mean Hall coefficient for equal paths nearly cancel, so unequal scattering could change even its sign.", "r²SCAN": 0.877, "PBEsol": 0.391, "LAK": 1.44, "HSE06": 1.08, "r²SCAN with spin–orbit coupling": 0.882}, {"member": "SrSi2 (P4_332)", "note": "In r²SCAN and r²SCAN with spin–orbit coupling its Fermi surface is small, so a slight shift of its bands or slight doping could change these values greatly. It has a gap, or nearly one, in LAK and HSE06, so it may be no metal. A hybrid's coarse mesh can open a false gap. There's no value in LAK and HSE06.", "r²SCAN": 237.0, "PBEsol": 47.9, "r²SCAN with spin–orbit coupling": 235.0}, {"member": "SrSi (Cmcm)", "note": "The mean Hall coefficient's sign depends on the scattering: r²SCAN's for equal paths is the opposite of that for equal times and the phonons' own scattering in r²SCAN, and so may be wrong. In r²SCAN its bands' parts of the mean Hall coefficient for equal paths nearly cancel, so unequal scattering could change even its sign. In r²SCAN its ρλ differs 3.3-fold between directions, so a polycrystal's Hall coefficient can lie far from this mean.", "r²SCAN": -3.74, "PBEsol": -1.79, "LAK": -3.24, "HSE06": -2.83, "r²SCAN with spin–orbit coupling": -3.73}], "agreement": {"margin": 0.05, "all methods": {"on_each_member's_sign": {"agree": 3, "disagree": 0}, "on_each_pair's_order": {"agree": 3, "disagree": 0}}, "PBEsol against r²SCAN": {"on_each_member's_sign": {"agree": 3, "disagree": 0}, "on_each_pair's_order": {"agree": 3, "disagree": 0}, "mean_difference": -62.5, "mean_absolute_difference_as_percent_of_the_mean_size": 79.3, "mean_absolute_difference_in_changes_between_members_as_percent_of_their_mean_size": 79.4}, "r²SCAN with spin–orbit coupling against r²SCAN": {"on_each_member's_sign": {"agree": 3, "disagree": 0}, "on_each_pair's_order": {"agree": 3, "disagree": 0}, "mean_difference": -0.662, "mean_absolute_difference_as_percent_of_the_mean_size": 0.8, "mean_absolute_difference_in_changes_between_members_as_percent_of_their_mean_size": 0.8}, "LAK against r²SCAN": {"on_each_member's_sign": {"agree": 2, "disagree": 0}, "on_each_pair's_order": {"agree": 1, "disagree": 0}, "mean_difference": 0.531, "mean_absolute_difference_as_percent_of_the_mean_size": 23.0, "mean_absolute_difference_in_changes_between_members_as_percent_of_their_mean_size": 1.4}, "HSE06 against r²SCAN": {"on_each_member's_sign": {"agree": 2, "disagree": 0}, "on_each_pair's_order": {"agree": 1, "disagree": 0}, "mean_difference": 0.557, "mean_absolute_difference_as_percent_of_the_mean_size": 24.1, "mean_absolute_difference_in_changes_between_members_as_percent_of_their_mean_size": 15.3}}}, {"quantity": "the mean weak-field Hall coefficient at 295 K, for equal relaxation times, in 1e-10 m³/C", "methods_and_checks": ["Plane-wave PAW DFT, on perfect crystals at zero pressure, some of which may really be disordered, or stable only at another pressure or temperature. The main method is r²SCAN. Every method takes the main one's 0 K lattice. The transport is semiclassical, and the scattering isn't calculated: all states are assumed to have equal times. The mean is a third of the Hall tensor's trace, and is negative for electrons. Our Hall coefficients missed their lab check, which was fixed beforehand for equal paths. In 15 nonmagnetic compounds at room temperature, two of them silicides and none an aluminide, the main method's differed from the measured ones by a median 59%, with one sign wrong, and 5 of 14 elements' signs were wrong too. For equal times the compounds' differed by 57%, with no sign wrong. With the phonons' own scattering they differed by 39%, with no sign wrong, in the 14 that gave a value. Most of the measurements are of films or were read off figures, and three doubtful ones were left out. Other studies of three of our worst misses, which we looked for only afterwards, differ from those used by up to tenfold and lie nearer to ours, so these figures may overstate our errors up to twofold."], "members": [{"member": "SrSi2 (I4_1/amd)", "note": "For a field along at least one axis, the Hall coefficient's sign depends on the scattering. In r²SCAN its bands' parts of the mean Hall coefficient for equal paths nearly cancel, so unequal scattering could change even its sign.", "r²SCAN": 2.51, "PBEsol": 2.14, "LAK": 2.96, "HSE06": 2.7, "r²SCAN with spin–orbit coupling": 2.49}, {"member": "SrSi2 (P4_332)", "note": "In r²SCAN and r²SCAN with spin–orbit coupling its Fermi surface is small, so a slight shift of its bands or slight doping could change these values greatly. It has a gap, or nearly one, in LAK and HSE06, so it may be no metal. A hybrid's coarse mesh can open a false gap. There's no value in LAK and HSE06.", "r²SCAN": 542.0, "PBEsol": 93.7, "r²SCAN with spin–orbit coupling": 543.0}, {"member": "SrSi (Cmcm)", "note": "The mean Hall coefficient's sign depends on the scattering: r²SCAN's for equal paths is the opposite of that for equal times and the phonons' own scattering in r²SCAN, and so may be wrong. In r²SCAN its bands' parts of the mean Hall coefficient for equal paths nearly cancel, so unequal scattering could change even its sign. In r²SCAN its ρλ differs 3.3-fold between directions, so a polycrystal's Hall coefficient can lie far from this mean.", "r²SCAN": 9.06, "PBEsol": 4.68, "LAK": 17.2, "HSE06": 11.6, "r²SCAN with spin–orbit coupling": 9.13}], "agreement": {"margin": 0.05, "all methods": {"on_each_member's_sign": {"agree": 3, "disagree": 0}, "on_each_pair's_order": {"agree": 3, "disagree": 0}}, "PBEsol against r²SCAN": {"on_each_member's_sign": {"agree": 3, "disagree": 0}, "on_each_pair's_order": {"agree": 3, "disagree": 0}, "mean_difference": -151.0, "mean_absolute_difference_as_percent_of_the_mean_size": 81.8, "mean_absolute_difference_in_changes_between_members_as_percent_of_their_mean_size": 83.0}, "r²SCAN with spin–orbit coupling against r²SCAN": {"on_each_member's_sign": {"agree": 3, "disagree": 0}, "on_each_pair's_order": {"agree": 3, "disagree": 0}, "mean_difference": 0.35, "mean_absolute_difference_as_percent_of_the_mean_size": 0.2, "mean_absolute_difference_in_changes_between_members_as_percent_of_their_mean_size": 0.2}, "LAK against r²SCAN": {"on_each_member's_sign": {"agree": 2, "disagree": 0}, "on_each_pair's_order": {"agree": 1, "disagree": 0}, "mean_difference": 4.29, "mean_absolute_difference_as_percent_of_the_mean_size": 74.2, "mean_absolute_difference_in_changes_between_members_as_percent_of_their_mean_size": 117.4}, "HSE06 against r²SCAN": {"on_each_member's_sign": {"agree": 2, "disagree": 0}, "on_each_pair's_order": {"agree": 1, "disagree": 0}, "mean_difference": 1.36, "mean_absolute_difference_as_percent_of_the_mean_size": 23.6, "mean_absolute_difference_in_changes_between_members_as_percent_of_their_mean_size": 35.9}}}, {"quantity": "the transverse magnetoresistance at 295 K, in 10 T and for a path of 10 nm, in %", "methods_and_checks": ["Plane-wave PAW DFT, on perfect crystals at zero pressure, some of which may really be disordered, or stable only at another pressure or temperature. The main method is r²SCAN. Every method takes the main one's 0 K lattice. The transport is semiclassical, and the scattering isn't calculated: all states are assumed to have equal paths. It's a mean over three axes at right angles, and has no lab check."], "members": [{"member": "SrSi2 (I4_1/amd)", "r²SCAN": 2.4, "PBEsol": 2.5, "LAK": 2.2, "HSE06": 2.4, "r²SCAN with spin–orbit coupling": 2.3}, {"member": "SrSi2 (P4_332)", "note": "In r²SCAN and r²SCAN with spin–orbit coupling its Fermi surface is small, so a slight shift of its bands or slight doping could change these values greatly. It has a gap, or nearly one, in LAK and HSE06, so it may be no metal. A hybrid's coarse mesh can open a false gap. There's no value in LAK and HSE06.", "r²SCAN": 5.5, "PBEsol": 5.5, "r²SCAN with spin–orbit coupling": 5.5}, {"member": "SrSi (Cmcm)", "r²SCAN": 1.1, "PBEsol": 1.0, "LAK": 1.4, "HSE06": 1.2, "r²SCAN with spin–orbit coupling": 1.3}], "agreement": {"margin": 0.01, "all methods": {"on_each_member's_sign": {"agree": 3, "disagree": 0}, "on_each_pair's_order": {"agree": 3, "disagree": 0}}, "PBEsol against r²SCAN": {"on_each_member's_sign": {"agree": 3, "disagree": 0}, "on_each_pair's_order": {"agree": 3, "disagree": 0}, "mean_difference": 0.0, "mean_absolute_difference_as_percent_of_the_mean_size": 2.2, "mean_absolute_difference_in_changes_between_members_as_percent_of_their_mean_size": 4.5}, "r²SCAN with spin–orbit coupling against r²SCAN": {"on_each_member's_sign": {"agree": 3, "disagree": 0}, "on_each_pair's_order": {"agree": 3, "disagree": 0}, "mean_difference": 0.0333, "mean_absolute_difference_as_percent_of_the_mean_size": 3.3, "mean_absolute_difference_in_changes_between_members_as_percent_of_their_mean_size": 6.8}, "LAK against r²SCAN": {"on_each_member's_sign": {"agree": 2, "disagree": 0}, "on_each_pair's_order": {"agree": 1, "disagree": 0}, "mean_difference": 0.05, "mean_absolute_difference_as_percent_of_the_mean_size": 14.3, "mean_absolute_difference_in_changes_between_members_as_percent_of_their_mean_size": 38.5}, "HSE06 against r²SCAN": {"on_each_member's_sign": {"agree": 2, "disagree": 0}, "on_each_pair's_order": {"agree": 1, "disagree": 0}, "mean_difference": 0.05, "mean_absolute_difference_as_percent_of_the_mean_size": 2.9, "mean_absolute_difference_in_changes_between_members_as_percent_of_their_mean_size": 7.7}}}]}